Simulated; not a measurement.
{"formula": "BeSiN2", "space_group": "Pna2_1", "property": "point defect", "of": {"defect": "interstitial Be"}, "method": {"name": "HSE06 supercell at one k-point, with the atoms held where r²SCAN left them after a search in PBEsol, and corrected for its size", "program": "VASP 6.6.1, with our DFT code for the band gap and the permittivities, and pydefect 0.10.1 for the correction", "known_error": "This sort of defect wasn't checked systematically, but donors' levels deeper than 0.1 eV were 0.3 eV from measured ones on average, and anion vacancies' 0.5 eV."}, "notes": ["Charges from +2 to 0 were calculated, in a supercell of 128 atoms whose images lie 11.0 Å apart. There, at one mean-value k-point, away from Γ, VASP relaxed six defect structures with PBEsol, and then, with r²SCAN, the best at each charge that the defect held. A relaxation stops, often at its first step in the second functional, once it is predicted to gain under 4 meV more in the first or 8 meV in the second, and that gain is counted. One that runs out of steps may have up to 50 meV left. The size correction (after Kumagai and Oba) uses a static permittivity of 8.0 to 9.1 by axis.", "Each charge's spin was chosen in PBEsol, at a k-point that splits degenerate levels, so a higher one may be the true one. Only its likeliest places were calculated, so a lower one may have been missed. Only the nearest neighbours are listed, so longer bonds may be left out.", "The remaining notes are on the crystal's structure and ground state.", "The gap in r²SCAN is typically 20 to 30% too narrow, by our tests."], "caution": "Some of these results are doubtful; see the notes after them.", "values": {"host_band_gap_eV": 6.5, "stable_charges": [2, 1, 0], "further_charges_may_be_stable": true, "transition_levels": [{"charges": "+2/+1", "above_valence_band_eV": 4.03, "below_conduction_band_eV": 2.48}, {"charges": "+1/0", "above_valence_band_eV": 4.44, "below_conduction_band_eV": 2.06}]}, "structure": {"cell": {"a": 4.971, "b": 5.741, "c": 4.673}, "sites": [["Be", "4a", 0.083, 0.1253, 0], ["Si", "4a", 0.0851, 0.6251, -0.0003], ["N", "4a", 0.0847, 0.1281, 0.3795], ["N", "4a", 0.0791, 0.6221, 0.374]], "relaxed_in": "r²SCAN", "starting_structure": "a measured one from the Crystallography Open Database"}, "ground_state": {"method": "r²SCAN", "program": "our DFT code", "energy_above_hull_meV_per_atom": 0, "magnetic_order": "none"}, "notes_on_the_results": {"notes": ["VASP then ran HSE06 on three of the defect's structures and on the perfect cell, with the atoms held. Those are the states that were stable in r²SCAN or might become so, and the hybrid hasn't tested any other charge. The valence-band top is the perfect cell's highest level, moved by r²SCAN's step from its k-point to the true top, and the gap of 6.5 eV is HSE06's by our DFT code.", "As the Fermi level rises through the gap, the defect's charge goes from +2 to +1, then 0. (+2/+1) lies 4.03 eV above the valence-band top and 2.48 eV below the conduction-band bottom. (+1/0) lies 4.44 eV above the valence-band top and 2.06 eV below the conduction-band bottom. No negative state was found to be stable in the gap.", "Counting from the valence-band top, the study from r²SCAN's energies, in the same gap, has (+2/+1) at 4.03 eV; (+1/0) at 4.63 eV.", "At a charge of +2, it has 3 N at 1.63 to 1.75 Å. At a charge of +1, with one unpaired electron and 51% of the atoms' spin on one Be, it has 3 N at 1.62 to 1.69 Å. At a charge of 0, it has 3 N at 1.63 to 1.72 Å.", "No run was made at a negative charge, since the search stops where PBEsol shows no level of the defect's own for more electrons, so such a state isn't ruled out.", "HSE06 often makes so wide a gap too narrow, by a few tenths of an eV or, in the widest, by over 2 eV, so levels may lie further from one edge or both than is given, and one just inside the true gap may be missed."]}, "run_times": {"this_property": ["Our DFT code, r²SCAN single point (16 atoms, 72 k-points): 4 s on 4 vCPUs (AMD EPYC).", "Our DFT code, HSE06 single point with band energies (16 atoms, 54 k-points, bands at 3 k-points): 18 s on 16 vCPUs (AMD EPYC).", "Our DFT code, r²SCAN single point with band energies (16 atoms, 180 k-points, bands at 4 k-points): 16 s on 4 vCPUs (AMD EPYC).", "Our DFT code, r²SCAN DFPT Γ-point phonons, permittivity and Born charges with their ground state (16 atoms, 72 k-points, further k-points of its own for the field's response): 11 s on 16 vCPUs (AMD EPYC).", "pydefect, finite-size charge corrections, 8 runs: 2 s each on 4 vCPUs (Intel Xeon), summing to 16 s.", "Its runs, timed or not, include those on the perfect crystal, and the semilocal search for the defect's structures."]}}